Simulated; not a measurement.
{"formula": "Co2PdPt2", "space_group": "C2/m", "property": "magnetic moments under pressure", "method": {"name": "r²SCAN, from cells of slightly less and more volume with the shape and atoms relaxed, at 0 K", "program": "dft", "known_error": "In our tests of r²SCAN on three strongly magnetic metals, the net moment's fall with pressure was within 12% of the measured one in two of them, but three times too small in YFe₂, and in 29 crystals whose d ln m/d ln V was 1 or more, another meta-GGA found no magnetic order in half, and typically differed by a factor of two in the rest."}, "notes": ["The values leave out spin–orbit coupling.", "The remaining notes are on the crystal's structure and ground state.", "r²SCAN puts the magnetic metals Cr, Fe and Co too low in energy beside many of their compounds, so one that has been made can seem unstable, most of all where that element is among its competing phases.", "r²SCAN can give a metal moments that are too large, or that the real one lacks, and can choose the wrong order."], "values": {"log_moment_slope_with_log_volume": 0.13, "hydrostatic_bulk_modulus_GPa": 207}, "structure": {"cell": {"a": 8.491, "b": 3.885, "c": 5.957, "beta": 135.42}, "sites": [["Co", "4i", 0.4064, 0, 0.21], ["Pd", "2a", 0, 0, 0], ["Pt", "4i", 0.2019, 0, 0.6143]], "relaxed_in": "r²SCAN", "starting_structure": "a calculated one from the Alexandria database"}, "ground_state": {"method": "r²SCAN", "program": "dft", "energy_above_hull_meV_per_atom": 51, "magnetic_order": "ferromagnetic"}, "notes_on_the_results": {"notes": ["With 2% less and more volume (steps of 0.02 in ln V), and the shape and atoms relaxed, in the same magnetic order, the pressure changes by +4.34 and −3.92 GPa, which is a bulk modulus of 207 GPa. Each 1% of volume changes a by 0.35%, b by 0.40% and c by 0.34%, and the angles too.", "The integral of the spin density's size, which is 1.18 μB per atom, changes by −0.27% when squeezed and by +0.24% when stretched, so d ln m/d ln V is 0.13. The net moment changes by −0.018 and +0.016 μB per formula unit."]}, "run_times": {"this_property": ["r²SCAN relaxation in a fixed cell, 9 runs (5 atoms, 1,296 k-points, spin-polarised): from 34 s to 77 s (both of those: 3 steps) on 16 vCPUs (Intel Xeon), summing to 7.2 min."]}}